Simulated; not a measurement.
{"formula": "Cr5B3", "space_group": "I4/mcm", "property": "relaxed structure and ground state", "method": {"name": "r²SCAN", "program": "ABINIT 10.8.3", "in_general": "The crystal is relaxed with density functional theory in ABINIT, a plane-wave PAW code, using r²SCAN, a meta-GGA functional, with spin. DFT starts from a learned potential's guess (PET-MAD or PET-OMat) where that lies near the starting structure, and from the starting structure too where the guess goes far. A few collinear magnetic orders are tried wherever a moment survives, and the relaxation keeps the starting symmetry unless such an order lowers it. All this is at 0 K, for perfectly ordered crystals, without zero-point energy, spin–orbit coupling, a Hubbard U or long-range dispersion forces. ABINIT's PAW files are the JTH set, which was made with PBE.", "caveats": ["r²SCAN puts the magnetic metals Cr, Fe and Co too low in energy beside many of their compounds, so one that has been made can seem unstable, most of all where that element is among its competing phases. In our tests, the formation energies of CoSb, Co₂P, Zr₂Co, HfCo₂, FeGe, FeSi and Cr₃Si lay about 0.1 to 0.2 eV per atom above measured ones, but those of Pt's alloys with Cr or Fe (CrPt₃, FePt, FePt₃ and Fe₃Pt) lay about as far below."]}, "notes": ["r²SCAN puts the magnetic metals Cr, Fe and Co too low in energy beside many of their compounds, so one that has been made can seem unstable, most of all where that element is among its competing phases. In our tests, the formation energies of CoSb, Co₂P, Zr₂Co, HfCo₂, FeGe, FeSi and Cr₃Si lay about 0.1 to 0.2 eV per atom above measured ones, but those of Pt's alloys with Cr or Fe (CrPt₃, FePt, FePt₃ and Fe₃Pt) lay about as far below."], "structure": {"cell": {"a": 5.408, "c": 9.86}, "sites": [["Cr", "4c", 0, 0, 0], ["Cr", "16l", 0.1715, 0.6715, 0.1459], ["B", "4a", 0, 0, 0.25], ["B", "8h", 0.3819, 0.8819, 0]], "relaxed_in": "r²SCAN", "starting_structure": "a calculated one from the Materials Project", "before_relaxation": {"space_group": "I4/mcm", "cell": {"a": 5.41, "c": 9.864}, "sites": [["Cr", "4c", 0, 0, 0], ["Cr", "16l", 0.1711, 0.6711, 0.146], ["B", "4a", 0, 0, 0.25], ["B", "8h", 0.3819, 0.8819, 0]]}}, "values": {"volume_Å3_per_atom": 9.01, "density_g_per_cm3": 6.74, "formation_energy_eV_per_atom": -0.279, "band_gap_eV": 0.0, "magnetic_order": "none"}, "notes_on_the_results": {"notes": ["Relaxed Cr₅B₃: space group I4/mcm, 16 atoms in the primitive cell, 9.01 Å³ per atom, 6.74 g/cm³", "Neighbours: Cr1 has 6 B (4 at 2.16 and 2 at 2.47 Å) and 8 Cr at 2.47 Å [CrB₆ octahedron, uneven bonds]. Cr2 has 5 B (2 at 2.15, 1 at 2.16 and 2 at 2.25 Å) and 11 Cr at 2.38 to 2.88 Å. B1 has 10 Cr (8 at 2.25 and 2 at 2.47 Å). B2 has 1 B at 1.81 Å and 8 Cr (4 at 2.15 and 4 at 2.16 Å).", "Formation energy: −0.279 eV per atom, from antiferromagnetic bcc Cr (space group Im-3m) and α-rhombohedral B (space group R-3m).", "Magnetism: no moments. No lower state came from starting with parallel or opposed spins.", "Band gap (r²SCAN): none, so it is a metal. The density of states at the Fermi level, averaged over about 0.1 eV, is 0.69 per eV per atom."]}, "run_times": {"this_calculation": ["The learned potential PET-OMat, first guess at the structure, which DFT may not use (16 atoms): 9 s on 4 vCPUs (AMD EPYC).", "ABINIT, r²SCAN single point, 27 runs: from 4.1 min (16 atoms, 200 k-points, light settings) to 3.7 h (16 atoms, 147 k-points, spin-polarised, light settings) on 16 vCPUs, summing to 19 h.", "The learned potential PET-OMat, finite-difference Hessian to precondition DFT's relaxation, 6 runs (16 atoms): 7 to 10 s each on 4 vCPUs, summing to 50 s.", "ABINIT, r²SCAN relaxation, 6 runs (16 atoms): from 7.2 min (147 k-points, 2 steps) to 2.9 h (147 k-points, spin-polarised, 5 steps) on 16 vCPUs (AMD EPYC), summing to 7.7 h.", "ABINIT, r²SCAN single point with band energies (16 atoms, 300 k-points, bands at 90 k-points): 16 min on 16 vCPUs (Intel Xeon).", "Together these used 432 vCPU-hours."]}}